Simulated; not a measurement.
{"formula": "Cs2ZnGe3Te8", "space_group": "P2_12_12_1", "property": "relaxed structure and ground state", "method": {"name": "PBEsol", "program": "VASP 6.6.1", "in_general": "The crystal is relaxed with density functional theory in VASP, a plane-wave PAW code, using PBEsol, a GGA functional, with spin. DFT starts from a learned potential's guess (PET-MAD or PET-OMat) where that lies near the starting structure, and from the starting structure too where the guess goes far. A few collinear magnetic orders are tried wherever a moment survives, and the relaxation keeps the starting symmetry unless such an order lowers it. All this is at 0 K, for perfectly ordered crystals, without zero-point energy, spin–orbit coupling, a Hubbard U or long-range dispersion forces. VASP gives the energies, forces and stresses, and our own optimiser moves the atoms and the cell, with the stress corrected for the finite cutoff.", "caveats": ["Spin–orbit coupling, which is left out, may narrow or close this gap. In our tests on 257 tellurides, pooled over methods from PBE and r²SCAN to hybrids and G₀W₀, it took 0.2 eV off the gap in the median, and up to 0.6."]}, "structure": {"cell": {"a": 8.145, "b": 12.887, "c": 18.644}, "sites": [["Cs", "4a", 0.2514, 0.1106, 0.451], ["Cs", "4a", 0.2273, 0.8173, 0.3486], ["Zn", "4a", 0.0163, 0.002, 0.1568], ["Ge", "4a", 0.0043, 0.5088, 0.849], ["Ge", "4a", 0.2264, 0.576, 0.5201], ["Ge", "4a", 0.2466, 0.5614, 0.1747], ["Te", "4a", 0.0048, 0.874, 0.5438], ["Te", "4a", 0.0095, 0.8743, 0.7579], ["Te", "4a", 0.0282, 0.1204, 0.2727], ["Te", "4a", 0.0412, 0.1275, 0.0448], ["Te", "4a", 0.2351, 0.3739, 0.5409], ["Te", "4a", 0.2373, 0.3747, 0.3401], ["Te", "4a", 0.2412, 0.1361, 0.6524], ["Te", "4a", 0.2653, 0.3599, 0.1553]], "relaxed_in": "PBEsol", "starting_structure": "a measured one from the Crystallography Open Database", "before_relaxation": {"space_group": "P2_12_12_1", "cell": {"a": 8.134, "b": 13.114, "c": 18.826}, "sites": [["Cs", "4a", 0.2474, 0.1158, 0.4498], ["Cs", "4a", 0.2467, 0.8198, 0.3487], ["Zn", "4a", 0.0118, 0.0002, 0.1543], ["Ge", "4a", 0.004, 0.5141, 0.847], ["Ge", "4a", 0.2366, 0.57, 0.517], ["Ge", "4a", 0.2428, 0.5558, 0.1761], ["Te", "4a", 0.0087, 0.8841, 0.5472], ["Te", "4a", 0.0134, 0.8905, 0.7621], ["Te", "4a", 0.0201, 0.1203, 0.268], ["Te", "4a", 0.0296, 0.1245, 0.0426], ["Te", "4a", 0.2394, 0.3754, 0.5457], ["Te", "4a", 0.2402, 0.3736, 0.3427], ["Te", "4a", 0.2434, 0.1342, 0.6518], ["Te", "4a", 0.2457, 0.3614, 0.1473]]}}, "values": {"volume_Å3_per_atom": 34.94, "density_g_per_cm3": 5.33, "formation_energy_eV_per_atom": -0.374, "band_gap_eV": 0.41, "least_direct_gap_eV": 0.43, "magnetic_order": "none"}, "measured": ["Measured at an unlisted temperature: a = 8.134 Å, b = 13.114 Å and c = 18.826 Å (Morris et al., Chemistry of Materials, 2013; COD 4001808). The relaxed volume is 2.5% smaller. In the measured cell, the relaxed fractional coordinates put every atom within 0.23 Å of its measured place."], "notes_on_the_results": {"notes": ["Relaxed Cs₂ZnGe₃Te₈: space group P2_12_12_1, 56 atoms in the primitive cell, 34.94 Å³ per atom, 5.33 g/cm³", "Neighbours: Cs1 has 9 Te at 3.77 to 4.21 Å. Cs2 has 10 Te at 3.72 to 4.46 Å, 1 Cs at 4.24 Å and 1 Ge at 4.46 Å [1 more Te at 4.82 Å]. Zn has 4 Te (1 at 2.64, 2 at 2.65 and 1 at 2.66 Å) [ZnTe₄ tetrahedron, angles 100 to 117°]. Ge1, Ge2 and Ge3 have 4 Te at 2.56 to 2.65 Å [GeTe₄ tetrahedron, angles 98 to 117°]. Te1 and Te5 have 2 Ge at 2.63 to 2.65 Å (80 to 99° apart) and 3 Cs at 3.79 to 4.21 Å. Te2 and Te8 have 2 Ge at 2.62 to 2.65 Å (80 to 97° apart) and 2 Cs at 3.91 to 4.17 Å. Te3 and Te4 have 1 Ge at 2.56 to 2.58 Å, 1 Zn at 2.65 Å (Ge–Te–Zn 96 to 98°) and 3 Cs at 3.79 to 4.46 Å. Te6 has 1 Ge at 2.59 Å, 1 Zn at 2.64 Å (Ge–Te–Zn 106°) and 1 Cs at 3.98 Å. Te7 has 1 Ge at 2.59 Å, 1 Zn at 2.66 Å (Ge–Te–Zn 99°) and 2 Cs at 3.72 and 3.77 Å. The shortest Ge–Ge distance is 3.39 Å and Zn–Ge 3.88 Å.", "Formation energy: −0.374 eV per atom, from bcc Cs (space group Im-3m), hcp Zn (space group P6_3/mmc), Ge (space group Fd-3m) and trigonal Te (space group P3_121).", "Magnetism: no moments survive from a start with parallel spins.", "Band gap (PBEsol): 0.41 eV, indirect, from Γ to a point near k = (0, 0.28, 0). At their nearest, the two edges' k-points lie 0.14 Å⁻¹ apart. The least direct gap is 0.43 eV, at a point near k = (0, 0.22, 0). Spin–orbit coupling, which is left out, may narrow or close this gap. In our tests on 257 tellurides, pooled over methods from PBE and r²SCAN to hybrids and G₀W₀, it took 0.2 eV off the gap in the median, and up to 0.6. Here k is in the reciprocal axes of the conventional cell."]}, "run_times": {"this_calculation": ["The learned potential PET-MAD, first guess at the structure, which DFT may not use (56 atoms): 23 s on 4 vCPUs (AMD EPYC).", "VASP, PBEsol single point, 3 runs (56 atoms): from 11 min (4 k-points, spin-polarised, light settings) to 16 min (16 k-points) on 32 vCPUs (AMD EPYC), summing to 40 min.", "The learned potential PET-OMat, finite-difference Hessian to precondition DFT's relaxation (56 atoms): 24 s on 4 vCPUs (AMD EPYC).", "VASP, PBEsol relaxation (56 atoms, 6 k-points, 9 steps): 55 min on 32 vCPUs (AMD EPYC).", "VASP, PBEsol single point with band energies (56 atoms, 12 k-points, bands at 57 k-points): 88 min on 32 vCPUs (Intel Xeon).", "Together these used 98 vCPU-hours."]}}